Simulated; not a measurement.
{"formula": "Hf2SnC", "space_group": "P6_3/mmc", "property": "orbital make-up of the electronic states", "method": {"name": "r²SCAN, with Löwdin's projections of the states", "program": "our DFT code", "known_error": "In our tests on 61 crystals, our DFT code and VASP agreed within 0.05 eV on a centre and 1 point on a share nine times in ten, but another choice of orbitals often changes a share by 10 to 60% of itself, and typically moves a centre by 0.1 eV, or by 0.3 for an early metal's d and 0.7 for a metal's p."}, "notes": ["Our DFT code projects the states on free atoms' orbitals, made orthogonal by Löwdin's method, and our own script averages over energy, so counts and shares are approximate.", "A shell's centre is the mean energy of the middle 80% of its filled states, over all its element's atoms, and its marks are the means around their 10% and 90% points. Its count includes its share of the bonds, so a formally empty shell has one too.", "Energies are from the Fermi level, and states are counted down to −17 eV. A shell may have gaps between its marks, so its centre is a mean and needn't be a level. Weight in a distant band can pull a mark far out, and the centre too.", "Densities of states are of both spins, and are converged to about 5%, except beside narrow peaks and in dips. Those at the Fermi level are averaged over about 0.1 eV, so beside a steep edge they take in its tail.", "The rest of the states lies in shells that aren't named, such as most elements' outer s, or in no orbital, as between the atoms. Most metals' empty p shells aren't projected on, so their neighbours' counts and shares take in part of that weight.", "These states are calculated without spin–orbit coupling, which would split Hf 5d and Sn 5p."], "values": {"filled_shells": {"Hf 5d": {"electrons_per_atom": 3.0, "centre_eV": null, "lower_mark_eV": null, "upper_mark_eV": -0.7}, "Sn 5s": {"electrons_per_atom": 1.4, "centre_eV": -7.91, "lower_mark_eV": -10.3, "upper_mark_eV": -3.8}, "Sn 5p": {"electrons_per_atom": 2.8, "centre_eV": -3.42, "lower_mark_eV": null, "upper_mark_eV": -1.5}, "C 2p": {"electrons_per_atom": 3.3, "centre_eV": -3.96, "lower_mark_eV": -5.6, "upper_mark_eV": -2.8}}, "states_at_the_fermi_level_per_eV_per_atom": 0.37, "mean_states_per_eV_per_atom_in_ranges_from_the_fermi_level": {"−1.5 to 0 eV": 0.27, "−0.3 to 0 eV": 0.29, "0 to 0.3 eV": 0.38, "0 to 1.5 eV": 0.43}, "shares_at_the_fermi_level_percent": {"Hf 5d": 72, "Sn 5p": 15, "C 2p": 4, "Sn 5s": 2, "the rest": 7}, "states_at_the_fermi_level_per_eV_per_atom_of_its_element": {"Hf 5d": 0.54, "Sn 5s": 0.025, "Sn 5p": 0.23, "C 2p": 0.064}}, "structure": {"cell": {"a": 3.329, "c": 14.431}, "sites": [["Hf", "4f", "1/3", "2/3", 0.585], ["Sn", "2c", "1/3", "2/3", 0.25], ["C", "2a", 0, 0, 0]], "relaxed_in": "r²SCAN", "starting_structure": "a calculated one from the Materials Project"}, "ground_state": {"method": "r²SCAN", "program": "our DFT code", "energy_above_hull_meV_per_atom": 0, "magnetic_order": "none"}, "notes_on_the_results": {"notes": ["Part of Hf 5d lies far down, among the s bands, which pull its lower mark down to −8.6 eV, and can pull its centre too, which comes out at −3.29 eV, so neither is given as a value.", "Part of Sn 5p lies far down, among the s bands, which pull its lower mark down to −7.6 eV, so that isn't given as a value.", "Within 1.5 eV of the Fermi level the density of states, per eV and atom and averaged over about 0.1 eV, is highest (0.58) at the upper end of that range. Within 1.5 eV of the Fermi level it is lowest (0.23) at −1.00 eV."]}, "run_times": {"this_property": ["Our DFT code, r²SCAN single point with density of states (8 atoms, 432 k-points, 2,645-point k-mesh for the density of states): 20 s on 4 vCPUs (AMD EPYC)."]}}